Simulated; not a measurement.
{"film": "amorphous In–Ga oxide (In:Ga = 2:1)", "defect": "one added H", "method": "Plane-wave PAW DFT in VASP 6.6.1, with the potentials In_d, Ga_d_GW, Zn, O and H, at 450 eV, in a periodic amorphous cell of about 72 metal atoms, made self-consistent at the one k-point (¼, ¼, ¼). Each run begins with a rough one in PBEsol, which in a charged cell gives a BRMIX warning, as it starts from neutral atoms. Every run is a single point at a structure that r²SCAN relaxed in our DFT code, in a cell that a learned potential had quenched. A defect's structure is a minimum from a search about one site. It needn't be the lowest there, nor its charge the stable one. The cell has one defect for about 100 O, and a uniform background cancels any charge. Its O are matched to the perfect film's by the least movement, which also names any vacant site, and a distance from the defect is from the nearest of that site and its H. The O K edge is the absorption of X-rays by one O's 1s electron, in the dipole approximation, as the mean of three polarisations. The cell is made self-consistent, without spin, with a whole 1s electron or half of one taken from that O and from the cell, in the meta-GGA r²SCAN or LAK. With that density held, the empty levels are found at four special k-points. A line's energy is its level, plus the cost in total energy of the whole hole in the same functional, plus one constant for each method, which puts crystalline ZnO's highest peak at 537.6 eV, the median of seven published spectra, which span 1.1 eV. Lines are Gaussians, 1 eV wide at half height, and there are no vibrations or excitations of a second electron. Everything is for 528 to 548 eV. The edge is where the cross-section first reaches 0.25 Mb, the mean energy is weighted by it, and a peak is a maximum that stands out by 3% of the highest. An initial-state shift is the depth of r²SCAN's 1s level with no hole, less the mean in the perfect cell. For that, the levels of the half of the atoms that lie furthest from the defect are aligned with the perfect cell's. The O is the hydroxyl's, or at a vacancy the one within 4 Å whose level the vacancy changes most, up or down. It's compared with the O at the same site of the perfect film. A film's spectrum would be the mean over all its O. The initial-state shifts aren't corrected for the charged defect's periodic images or background. In, Ga and Zn count as bonded to O within 2.65, 2.35 and 2.5 Å, and to H within 2.45, 2.2 and 2.25, and H to O within 1.3.", "film's_making": "The film is modelled by 8 cubic, periodic and stoichiometric cells of 180 atoms, with no surface and no hydrogen of their own. A learned potential cooled each from a melt, at 10 K/ps from 1,900 to 700 K, at no pressure. r²SCAN relaxed the cells to zero pressure, though a cube keeps a shear stress of about 1 GPa, and aged them: it put a vacancy (neutral, and +2) or a proton at each O, or a hydride beside each metal atom, relaxed, undid that and relaxed again, and kept any form that was over 0.04 eV lower with no O–O or metal–metal bond. A wider search can still find lower ones. A sputtered or ALD film isn't made so, and its structure may differ.", "known_errors": "At three sites in r²SCAN with a whole hole, a 3×3×3 mesh in place of the four k-points changed the cross-section by 1% on average, and moved the edge and peaks by at most 0.1 eV, though a faint peak can come or go. No larger cell was tried, and no second code has repeated a spectrum.", "lab_check": "Six measured peaks of crystalline β-Ga₂O₃, In₂O₃ and Mg(OH)₂ were compared with our nearest ones. On the scale that we had fixed beforehand, from the highest peaks of ZnO and MgO, r²SCAN's with a whole hole were 1.0 eV off on average, or 30% of the peaks' spacing, which misses our bar of 15%. That matched different peaks of MgO, so after seeing the spectra we set the scale here on ZnO alone. On it the miss is 0.5 eV (15%) with a whole hole in either functional, which is no fresh test. Half a hole does as well on the oxides, but gives no separate first peak in the hydroxide. The heights weren't checked, and we found no measured spectrum of a film like these or of a defect.", "series": "O K edges: added H atoms in amorphous In–Ga oxide (In:Ga = 2:1)", "cell": {"name": "cell 8, site 99", "atoms_with_no_defect": "In48 Ga24 O108", "side_Å": 13.11, "film's_density_g/cm³": 6.44}, "charge": "+1", "hydrogen_is": "a hydroxyl", "atoms_within_4_Å_of_the_defect_or_described_below,_by_their_numbers_in_this_cell,_xyz_in_Å": "H 180: 0.00 0.00 0.00; O 128: 0.09 0.74 0.62; O 123: -1.10 -1.84 -0.58; O 127: 1.80 0.61 -1.57; In 16: 0.14 -0.29 2.52; In 43: 1.38 2.25 -0.20; In 13: -0.19 -1.34 -2.43; O 99: 0.86 -2.06 1.73; O 121: 1.42 -2.24 -1.20; Ga 60: 2.65 -0.85 -0.90; O 86: -1.95 -0.41 2.18; In 2: -2.75 -1.19 0.35; In 18: -2.09 1.62 -1.48; O 129: -3.01 0.93 0.25; O 77: -1.94 -0.13 -2.54; O 109: -0.39 2.97 -1.27; Ga 58: -2.25 1.60 1.82; In 27: 0.04 -3.30 0.26; O 105: -0.73 1.68 3.09; O 94: 3.42 -1.09 0.73; O 177: 2.09 0.19 3.21; O 140: 3.39 1.72 1.00", "about_this_form": ["The film doesn't go back once this defect is undone, so its changes include a lasting rearrangement."], "O": "atom 128", "is": "a hydroxyl's O", "neighbours_(and_how_many_O_each_metal_has)": "In at 2.15 Å (6 O), In at 2.16 Å (6 O); H at 0.969 Å", "from_the_defect_Å": 0.97, "in_the_perfect_film": "Ga at 1.87 Å (5 O), In at 2.07 Å (6 O), In at 2.07 Å (5 O)", "moved_from_there_Å": 0.64, "initial-state_shift_in_r²SCAN_eV": 0.81, "of_which_the_change_from_the_perfect_film_eV": 0.93, "absorption_in_the_perfect_film": {"cross-section_in_Mb_at_every_0.5_eV_from_528_eV": {"r²SCAN, whole hole": "0.00 0.00 0.00 0.00 0.00 0.01 0.03 0.09 0.19 0.41 0.74 1.00 1.09 1.03 0.85 0.77 0.79 0.71 0.61 0.60 0.61 0.57 0.49 0.45 0.47 0.55 0.56 0.48 0.43 0.40 0.37 0.36 0.40 0.47 0.49 0.47 0.47 0.46 0.46 0.44 0.41", "r²SCAN, half a hole": "0.00 0.00 0.00 0.00 0.01 0.03 0.06 0.12 0.23 0.41 0.62 0.81 0.96 1.07 1.04 1.01 0.95 0.85 0.79 0.78 0.76 0.68 0.59 0.55 0.59 0.69 0.68 0.60 0.53 0.47 0.43 0.43 0.49 0.53 0.52 0.52 0.53 0.53 0.53 0.51 0.46", "LAK, whole hole": "0.00 0.00 0.00 0.00 0.00 0.01 0.03 0.09 0.19 0.41 0.72 0.95 1.04 1.02 0.87 0.78 0.77 0.70 0.59 0.57 0.58 0.54 0.48 0.44 0.45 0.51 0.53 0.47 0.42 0.39 0.36 0.36 0.40 0.46 0.49 0.47 0.47 0.45 0.44 0.43 0.40"}, "peaks_in_eV_(and_Mb)": {"r²SCAN, whole hole": "534.0 (1.09), 540.8 (0.57), 544.9 (0.49)", "r²SCAN, half a hole": "534.5 (1.07), 540.7 (0.70), 546.8 (0.53)", "LAK, whole hole": "534.1 (1.05), 540.8 (0.53), 544.9 (0.49)"}, "edge_eV": {"r²SCAN, whole hole": 532.17, "r²SCAN, half a hole": 532.05, "LAK, whole hole": 532.18}, "mean_energy_eV": {"r²SCAN, whole hole": 538.89, "r²SCAN, half a hole": 539.08, "LAK, whole hole": 538.89}}, "absorption_with_the_defect": {"cross-section_in_Mb_at_every_0.5_eV_from_528_eV": {"r²SCAN, whole hole": "0.00 0.00 0.00 0.00 0.00 0.00 0.00 0.00 0.02 0.07 0.18 0.36 0.62 0.93 1.16 1.27 1.30 1.08 0.85 0.79 0.69 0.60 0.61 0.66 0.67 0.67 0.69 0.66 0.60 0.51 0.40 0.35 0.35 0.36 0.36 0.40 0.45 0.43 0.37 0.34 0.33", "r²SCAN, half a hole": "0.00 0.00 0.00 0.00 0.00 0.00 0.00 0.01 0.02 0.06 0.13 0.25 0.43 0.63 0.80 0.91 1.00 1.06 1.07 1.02 0.88 0.81 0.83 0.82 0.81 0.86 0.89 0.88 0.84 0.70 0.53 0.47 0.47 0.45 0.44 0.47 0.50 0.47 0.42 0.39 0.39", "LAK, whole hole": "0.00 0.00 0.00 0.00 0.00 0.00 0.00 0.00 0.02 0.08 0.19 0.36 0.59 0.87 1.14 1.28 1.35 1.16 0.87 0.76 0.68 0.57 0.55 0.59 0.64 0.64 0.66 0.66 0.60 0.52 0.42 0.35 0.34 0.36 0.36 0.38 0.43 0.45 0.39 0.34 0.32"}, "peaks_in_eV_(and_Mb)": {"r²SCAN, whole hole": "535.8 (1.31), 541.0 (0.69), 546.1 (0.45)", "r²SCAN, half a hole": "536.7 (1.07), 540.9 (0.89), 546.0 (0.50)", "LAK, whole hole": "535.9 (1.35), 541.2 (0.67), 546.3 (0.45)"}, "edge_eV": {"r²SCAN, whole hole": 533.24, "r²SCAN, half a hole": 533.49, "LAK, whole hole": 533.21}, "mean_energy_eV": {"r²SCAN, whole hole": 539.19, "r²SCAN, half a hole": 539.83, "LAK, whole hole": 539.19}}, "change_from_the_perfect_film_eV": {"edge": {"r²SCAN, whole hole": 1.06, "r²SCAN, half a hole": 1.43, "LAK, whole hole": 1.03}, "mean energy": {"r²SCAN, whole hole": 0.3, "r²SCAN, half a hole": 0.75, "LAK, whole hole": 0.3}}, "run_times": ["r²SCAN ground state, with core levels and field gradients, in VASP, 2 runs (180 to 181 atoms): 670 to 782 s each on 16 vCPUs (AMD EPYC, Intel Xeon).", "r²SCAN single point with a core hole, and its absorption at that density, in VASP, 2 runs (180 to 181 atoms): 2,958 to 3,220 s each on 16 vCPUs (AMD EPYC).", "r²SCAN single point with half a core hole, and its absorption at that density, in VASP, 2 runs (180 to 181 atoms): 1,777 to 2,884 s each on 16 vCPUs (AMD EPYC, Intel Xeon).", "LAK single point with a core hole, and its absorption at that density, in VASP, 2 runs (180 to 181 atoms): 3,508 to 3,819 s each on 16 vCPUs (Intel Xeon).", "LAK ground state, with core levels and field gradients, in VASP, 2 runs (180 to 181 atoms): 551 to 780 s each on 16 vCPUs (AMD EPYC, Intel Xeon)."]}